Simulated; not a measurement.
{"formula": "As2SeS2", "space_group": "P2_1/c", "property": "point defect", "of": {"defect": "Se on As's site", "site": ["As", "4e", 0.053, 0.1288, 0.2785]}, "method": {"name": "r²SCAN+rVV10 supercell at one k-point, searched from several starting structures in PBEsol, corrected for its size, and set against HSE06's band edges", "program": "VASP 6.6.1, with our DFT code for the band edges and the permittivity, and pydefect 0.10.1 for the correction", "known_error": "This sort of defect wasn't checked systematically, but donors' levels deeper than 0.1 eV were 0.4 eV from measured ones on average, and anion vacancies' 0.6 eV; formation energies were 0.5 eV off for Schottky and Frenkel pairs, nearly all in halides, and a like calculation of neutral oxygen vacancies was 0.8 eV off."}, "notes": ["Charges from +1 to −1 were calculated, in a supercell of 60 atoms whose images lie 9.5 Å apart. There, at one mean-value k-point, away from Γ, VASP relaxed twelve defect structures with PBEsol, and then, with r²SCAN+rVV10, the best at each charge that the defect held. A relaxation stops, often at its first step in the second functional, once it is predicted to gain under 4 meV more in the first or 8 meV in the second, and that gain is counted. One that runs out of steps may have up to 50 meV left. The size correction (after Kumagai and Oba) uses a static permittivity of 7.8 to 15.4 by axis. Of two sites it is on the one that is lowest at a charge of +1, by 0.25 eV in PBEsol. Its other charges were started only there, and on another site its levels may differ.", "The remaining notes are on the crystal's structure and ground state.", "The gap in r²SCAN+rVV10 is typically 20 to 30% too narrow, by our tests."], "caution": "Some of these results are doubtful; see the notes after them.", "values": {"host_band_gap_eV": 1.79, "stable_charges": [1, 0, -1], "transition_levels": [{"charges": "+1/0", "above_valence_band_eV": 1.01, "below_conduction_band_eV": 0.78}, {"charges": "0/-1", "above_valence_band_eV": 1.09, "below_conduction_band_eV": 0.7}], "formation_energy_with_fermi_level_at_valence_band_top_eV": {"+1": 0.05, "0": 1.06, "-1": 2.15}, "formation_energy_with_fermi_level_in_mid_gap_eV": 0.95, "growth_for_these_energies": {"favours_the_defect": "most", "chemical_potentials_from_elements_at_0_K_eV": {"Se": 0.0, "As": -0.35}, "in_equilibrium_with": ["the phases into which the crystal would decompose, in its place", "elemental Se", "solid As₂S₃ from the Materials Project", "solid As₂Se₂S from our own calculations"]}, "opposite_growth": {"chemical_potentials_from_elements_at_0_K_eV": {"Se": -0.16, "As": -0.12}, "in_equilibrium_with": ["the phases into which the crystal would decompose, in its place", "solid As₂S₃ from the Materials Project", "solid As₂Se₂S from our own calculations", "solid As₄S₄ from the Materials Project"], "adds_to_formation_energy_eV": 0.4}, "unpaired_electrons": {"+1": 0, "0": 1, "-1": 0}, "capture_of_a_carrier": {"charge_before": 0, "captures": "hole", "zero_phonon_line_eV": 1.01, "relaxation_energy_eV": 0.62, "mean_phonon_energy_meV": 11, "huang_rhys_factor": 54.5, "classical_barrier_to_nonradiative_capture_eV": 0.06, "emission_peak_if_radiative_eV": null, "emission_width_at_300_K_eV": null}}, "structure": {"cell": {"a": 4.483, "b": 9.458, "c": 11.921, "beta": 107.48}, "sites": [["As", "4e", 0.053, 0.1288, 0.2785], ["As", "4e", 0.2881, 0.673, 0.9833], ["Se", "4e", 0.1802, 0.0825, 0.6633], ["S", "4e", 0.0602, 0.7044, 0.5987], ["S", "4e", 0.3688, 0.6313, 0.3831]], "relaxed_in": "r²SCAN+rVV10", "starting_structure": "a calculated one from the Alexandria database"}, "ground_state": {"method": "r²SCAN+rVV10", "program": "our DFT code", "energy_above_hull_meV_per_atom": 20, "magnetic_order": "none"}, "notes_on_the_results": {"notes": ["Aligned by the mean electrostatic potential, HSE06's valence-band top lies 0.31 eV below r²SCAN+rVV10's, and its conduction-band bottom 0.25 eV above r²SCAN+rVV10's, whose gap is 1.23 eV with the supercell's settings. Unless it is said below, a deep level stays put while those edges move, so its depth changes by that edge's shift.", "At a charge of +1, it has 2 S at 2.20 to 2.24 Å and 1 Se at 2.71 Å, where As had 2 S at 2.26 to 2.31 Å and 1 Se at 2.45 Å, and lies 0.3 Å off the site, and one S and one Se have formed a bond of 2.55 Å. At a charge of 0, with one unpaired electron and 71% of the atoms' spin on two Se, it has 2 S at 2.20 Å, where As had 2 S at 2.26 to 2.31 Å and 1 Se at 2.45 Å (of which 1 Se is now 2.96 Å away), and lies 0.3 Å off the site. At a charge of −1, it has 2 S at 2.19 Å, where As had 2 S at 2.26 to 2.31 Å and 1 Se at 2.45 Å (of which 1 Se is now 3.35 Å away), and lies 0.6 Å off the site.", "These energies put the crystal 12 meV per atom above its competing phases of other formulas, which is within the functional's error, so it is taken as level with them, which narrows the chemical potentials' range or fixes them.", "At a charge of 0 the defect can capture a hole from the valence-band top, which frees 1.01 eV. The atoms then move, by 9.5 amu^½ Å in mass-weighted distance, and give 0.62 eV to phonons, so the emission peaks at 0.40 eV. Of that relaxation, 0.08 eV is the correction for the cell's size, mostly for the ions' polarisation beyond it. The motion and its forces are only those within the cell. By the forces that set off that motion, the phonons' mean energy is 11 meV, and so the Huang–Rhys factor is 54. That makes the band 0.20 eV wide at half its height in the cold, and 0.42 eV at 300 K. The two states' parabolas cross 0.06 eV up, which is the classical barrier to capture without light. Any error in HSE06's gap passes into these energies. Stiff modes rule the phonons' mean energy, so the Huang–Rhys factor is a lower bound. By these energies so much of what the capture frees goes to phonons that it would hardly give light, so its peak and width are only for information. In our tests in GaN, this method's emission peaks were 0.15 to 0.9 eV too low.", "The charge 0 is stable by only 0.04 eV, which is within this method's error, so it may not be stable at all. Only the nearest neighbours are listed, so longer bonds may be left out.", "The remaining notes are on the crystal's structure and ground state.", "The crystal lies 20 meV per atom above another structure of this formula, one from our own calculations in space group P2_1/c too but with its atoms arranged differently."]}, "run_times": {"this_property": ["Our DFT code, r²SCAN single point, 2 runs (20 atoms): 12 s (20 k-points) and 32 s (84 k-points) on 4 vCPUs (Intel Xeon 6975P-C).", "Our DFT code, r²SCAN single point with band energies, 2 runs (20 atoms, 20 k-points): 24 s (bands at 19 k-points) and 32 s (bands at 63 k-points) on 4 vCPUs.", "Our DFT code, r²SCAN single point with band energies (20 atoms, 48 k-points, bands at 4 k-points): 7 s on 16 vCPUs (AMD EPYC).", "Our DFT code, HSE06 single point with band energies (20 atoms, 45 k-points, bands at 2 k-points): 4.6 min on 32 vCPUs (AMD EPYC).", "Our DFT code, r²SCAN DFPT Γ-point phonons, permittivity and Born charges with their ground state (20 atoms, 48 k-points, further k-points of its own for the field's response): 8 s on one H100 GPU.", "pydefect, finite-size charge corrections, 13 runs: 2 to 4 s each on 4 vCPUs, summing to 28 s.", "Its runs, timed or not, include those on the perfect crystal, and any on an element, but not those behind its hull of competing phases."]}}